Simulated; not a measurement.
{"layers_of": "N", "formula": "N", "series": "Only the coverage changes.", "face": "Ru(0001)", "about": "Part of a network of reactions for the thermal atomic layer deposition of Ru on itself. The slab was cut from the crystal at rev-vdW-DF2's lattice (a = 2.711, c = 4.276 Å), and is 6.4 Å thick, with its lowest 50% of atoms held. In rev-vdW-DF2's tests of this slab with Cl, CO and an adatom, a finer k-mesh than the energies' moved an energy of adsorption by up to 0.01 eV (0.5%), a wider cell (where the site was the same) by 0.01 eV (0.6%), and more held layers by 0.07 eV (3.3%), where the percentages are of those energies' mean size.", "method": "Plane-wave PAW DFT in our DFT code. rev-vdW-DF2 made the structures and vibrations, from starts that learned potentials proposed, and r²SCAN+rVV10, optB88-vdW and RPBE are single points on those structures. optB88-vdW is close kin to rev-vdW-DF2, so their agreement shows little. RPBE has no dispersion, so it binds large fragments too weakly, to the slab and to each other. A star marks what is adsorbed. Energies are electronic, with no zero-point energy unless they say so. PET-MAD ran with D3 dispersion. The slab is Ru64, with its lowest 32 atoms held, in a cell of 1.02 nm² by 22.5 Å, with a dipole correction. Its k-mesh is 2×2 shifted for structures and 3×3 shifted for energies, which are extrapolated from a Gaussian smearing of 0.2 eV. Each energy had a search for lower electronic states. rev-vdW-DF2's also tested for a magnet, and the other methods have spin only where it found one. Each layer is the lowest that was found with every copy whole and touching the slab, and with no atom of the slab over about 1.8 Å from its site. It has to repeat with the cell, so an order that doesn't fit is missed. Copies may not come within bonding distance, of about 1.25 single bonds, except by metal, Si or B atoms, or as bare P. Nothing here tests a layer against breaking up, or against a compound of the film.", "known_errors": ["Against 9 binding energies of H, O and small molecules on Ru, Rh and Ir, derived from measurements, the mean absolute error was 0.33 eV (29% of the mean size) in rev-vdW-DF2, 0.49 (43%) in r²SCAN+rVV10, 0.33 (29%) in optB88-vdW and 0.29 (25%) in RPBE. In rev-vdW-DF2, all of them were too strong. RPBE's error is mostly that of NH₃ and two alkanes, which it binds too weakly or not at all. In rev-vdW-DF2, 7 differences between them of over 0.2 eV (0.61 on average) were 25% off, and 100% had the right sign. So rev-vdW-DF2 missed our pass mark (0.2 eV and 25%, with differences under 50% off and 85% right in sign). Trends between faces are barely tested. No measured case had a halogen, a precursor or a large ligand, or was on Mo or a compound.", "Against the 7 densest layers seen in vacuum on Ru and Rh, the mean absolute error was 0.10 of a layer (17% of the mean size) in rev-vdW-DF2, 0.14 (23%) in r²SCAN+rVV10, 0.10 (17%) in optB88-vdW and 0.08 (14%) in RPBE. Ours end where one more molecule binds by under 30 kT, partly at assumed temperatures, and Cl's and Br's were 56% and 31% too dense in rev-vdW-DF2, though slow sticking may limit the measured ones. Against 2 measured falls of binding with coverage on Ru, the mean absolute error was 0.18 eV (41% of the mean size) in rev-vdW-DF2, 0.15 (34%) in r²SCAN+rVV10, 0.18 (40%) in optB88-vdW and 0.07 (16%) in RPBE. So rev-vdW-DF2 met our pass mark (20% in the layers, and 0.2 eV and 50% in the falls). No measured case was of a large ligand, or on Mo or a compound.", "For 42 random fragments and faces, a search twice as long from another seed differed by 0.010 eV a copy on average over 216 counts (4% of their mean change with coverage), and 0.24 at worst, where no atom of the slab had moved by over 0.8 Å. Where one had, it was 0.037 eV a copy on average over 69 counts (11% of their mean change with coverage), and 0.23 at worst.", "In 54 random cases with no spin in the narrower cells, VASP's r²SCAN+rVV10 gave the changes in a copy's mean energy with coverage within 0.011 eV of this program's on average (2.4% of their mean size), and 0.05 eV at worst."], "search": "At each count the learned potential PET-MAD began 64 to 96 relaxations, of ordered and random arrangements and of changes to the lowest. Another learned potential also ranked the lowest, with short anneals. DFT relaxed up to 4 of each count, and a lower one may exist.", "reaction": "½ N2(g) → N*", "how_to_read": "A further copy's energy is the mean for those added since the row before. Structures have z from the clean slab's highest atom. Only the last listed copy vibrates, with everything else still, and it needn't be a typical one.", "clean_face_in_rev-vdW-DF2": {"sides_Å": [[10.84, 0.0], [-5.42, 9.39]], "repeats_of_its_smallest_cell": 16, "work_function_eV": 5.3, "highest_atoms_Å": "Ru 0.01 1.56 -2.06; Ru -1.35 3.91 -2.06; Ru -2.70 6.26 -2.06; Ru -4.06 8.60 -2.06; Ru 2.72 1.56 -2.06; Ru 1.36 3.91 -2.06; Ru 0.01 6.26 -2.06; Ru -1.35 8.60 -2.06; Ru 5.43 1.56 -2.06; Ru 4.07 3.91 -2.06; Ru 2.72 6.26 -2.06; Ru 1.36 8.60 -2.06; Ru 8.14 1.56 -2.06; Ru 6.78 3.91 -2.06; Ru 5.43 6.26 -2.06; Ru 4.07 8.60 -2.06; Ru 1.36 0.78 0.00; Ru 0.00 3.13 0.00; Ru -1.35 5.48 0.00; Ru -2.71 7.82 0.00; Ru 4.07 0.78 0.00; Ru 2.71 3.13 0.00; Ru 1.36 5.48 0.00; Ru 0.00 7.82 0.00; Ru 6.78 0.78 0.00; Ru 5.42 3.13 0.00; Ru 4.07 5.48 0.00; Ru 2.71 7.82 0.00; Ru 9.49 0.78 0.00; Ru 8.13 3.13 0.00; Ru 6.78 5.48 0.00; Ru 5.42 7.82 0.00"}, "layers": [{"copies": 1, "per_nm²": 1.0, "each_further_copy_eV": {"rev-vdW-DF2": -1.21, "r²SCAN+rVV10": -1.37, "optB88-vdW": -1.15, "RPBE": -0.75, "range": "0.62 eV, 55% of their mean size (0.22 eV without RPBE)", "signs": "agree"}, "in_rev-vdW-DF2": {"copies_by_their_bonds": {"N to 3 Ru": 1}, "bonds_to_the_slab_Å": {"N–Ru": "1.92"}, "mean_bader_charge_e": -0.87, "work_function_eV": 5.36, "largest_move_of_a_slab_atom_Å": 0.11, "the_last_copy's_wavenumbers_cm-1": "475 475 533", "structure_Å": "N 5.42 6.26 1.04"}}, {"copies": 4, "per_nm²": 3.9, "each_further_copy_eV": {"rev-vdW-DF2": -1.01, "r²SCAN+rVV10": -1.14, "optB88-vdW": -0.95, "RPBE": -0.56, "range": "0.58 eV, 63% of their mean size (0.19 eV without RPBE)", "signs": "agree"}, "mean_of_all_copies_eV": {"rev-vdW-DF2": -1.06, "r²SCAN+rVV10": -1.2, "optB88-vdW": -1.0, "RPBE": -0.61}, "in_rev-vdW-DF2": {"copies_by_their_bonds": {"N to 3 Ru": 4}, "bonds_to_the_slab_Å": {"N–Ru": "1.91 to 1.93"}, "to_the_nearest_other_copy_Å": "4.69 to 4.70", "mean_bader_charge_e": -0.85, "work_function_eV": 5.59, "largest_move_of_a_slab_atom_Å": 0.1, "the_last_copy's_wavenumbers_cm-1": "460 465 553", "structure_Å": "N 5.42 6.26 1.10; N 2.71 1.57 1.10; N -1.36 3.91 1.10; N 1.35 8.61 1.10"}}, {"copies": 6, "per_nm²": 5.9, "each_further_copy_eV": {"rev-vdW-DF2": -0.42, "r²SCAN+rVV10": -0.48, "optB88-vdW": -0.34, "RPBE": 0.03, "range": "0.51 eV, 161% of their mean size (0.14 eV without RPBE)", "signs": "too near zero to tell"}, "mean_of_all_copies_eV": {"rev-vdW-DF2": -0.85, "r²SCAN+rVV10": -0.96, "optB88-vdW": -0.78, "RPBE": -0.39}, "in_rev-vdW-DF2": {"copies_by_their_bonds": {"N to 3 Ru": 6}, "bonds_to_the_slab_Å": {"N–Ru": "1.88 to 1.98"}, "to_the_nearest_other_copy_Å": "2.91", "mean_bader_charge_e": -0.81, "work_function_eV": 5.84, "largest_move_of_a_slab_atom_Å": 0.15, "the_last_copy's_wavenumbers_cm-1": "414 464 576", "structure_Å": "N -3.98 8.66 1.15; N 5.41 6.14 1.16; N 5.34 1.61 1.15; N 1.37 3.81 1.15; N 8.25 1.61 1.16; N -0.09 6.33 1.16"}}, {"copies": 8, "per_nm²": 7.9, "each_further_copy_eV": {"rev-vdW-DF2": -0.05, "r²SCAN+rVV10": -0.09, "optB88-vdW": 0.03, "RPBE": 0.4, "range": "0.49 eV, 344% of their mean size (0.12 eV without RPBE)", "signs": "differ, but only by RPBE's"}, "mean_of_all_copies_eV": {"rev-vdW-DF2": -0.65, "r²SCAN+rVV10": -0.74, "optB88-vdW": -0.58, "RPBE": -0.2}, "in_rev-vdW-DF2": {"copies_by_their_bonds": {"N to 3 Ru": 8}, "bonds_to_the_slab_Å": {"N–Ru": "1.87 to 1.99"}, "to_the_nearest_other_copy_Å": "2.84", "mean_bader_charge_e": -0.76, "work_function_eV": 6.14, "largest_move_of_a_slab_atom_Å": 0.12, "the_last_copy's_wavenumbers_cm-1": "421 509 590", "structure_Å": "N -2.59 6.23 1.21; N 2.84 6.23 1.21; N -4.18 8.58 1.21; N 2.83 1.53 1.21; N 6.66 3.88 1.21; N 1.24 8.57 1.21; N 8.26 1.53 1.21; N 1.24 3.88 1.21"}}, {"copies": 10, "per_nm²": 9.8, "each_further_copy_eV": {"rev-vdW-DF2": 0.51, "r²SCAN+rVV10": 0.49, "optB88-vdW": 0.57, "RPBE": 0.94, "range": "0.45 eV, 72% of their mean size (0.08 eV without RPBE)", "signs": "agree"}, "mean_of_all_copies_eV": {"rev-vdW-DF2": -0.42, "r²SCAN+rVV10": -0.49, "optB88-vdW": -0.35, "RPBE": 0.03}, "in_rev-vdW-DF2": {"copies_by_their_bonds": {"N to 3 Ru": 10}, "bonds_to_the_slab_Å": {"N–Ru": "1.85 to 2.00"}, "to_the_nearest_other_copy_Å": "2.70 to 3.11", "mean_bader_charge_e": -0.73, "work_function_eV": 6.36, "largest_move_of_a_slab_atom_Å": 0.23, "the_last_copy's_wavenumbers_cm-1": "408 512 603", "structure_Å": "N 0.02 6.29 1.26; N 5.40 1.54 1.25; N 8.16 4.71 1.35; N 5.47 6.27 1.24; N 0.13 1.51 1.23; N 3.96 8.51 1.21; N 1.35 3.92 1.25; N 8.10 1.59 1.28; N 4.06 3.92 1.26; N -1.51 8.58 1.21"}}, {"copies": 12, "per_nm²": 11.8, "each_further_copy_eV": {"rev-vdW-DF2": 0.71, "r²SCAN+rVV10": 0.7, "optB88-vdW": 0.78, "RPBE": 1.16, "range": "0.46 eV, 55% of their mean size (0.08 eV without RPBE)", "signs": "agree"}, "mean_of_all_copies_eV": {"rev-vdW-DF2": -0.23, "r²SCAN+rVV10": -0.29, "optB88-vdW": -0.16, "RPBE": 0.22}, "in_rev-vdW-DF2": {"copies_by_their_bonds": {"N to 3 Ru": 12}, "bonds_to_the_slab_Å": {"N–Ru": "1.86 to 2.00"}, "to_the_nearest_other_copy_Å": "2.60 to 3.08", "mean_bader_charge_e": -0.69, "work_function_eV": 6.62, "largest_move_of_a_slab_atom_Å": 0.22, "the_last_copy's_wavenumbers_cm-1": "474 523 567", "structure_Å": "N -0.05 6.28 1.30; N 5.42 1.55 1.26; N 8.17 4.67 1.30; N 5.50 6.22 1.32; N 0.04 1.61 1.30; N 2.68 6.29 1.30; N 4.02 8.62 1.30; N 1.34 3.85 1.30; N 8.09 1.60 1.30; N 4.09 3.84 1.31; N -1.35 8.62 1.26; N -3.99 8.63 1.31"}}, {"copies": 14, "per_nm²": 13.8, "each_further_copy_eV": {"rev-vdW-DF2": 1.2, "r²SCAN+rVV10": 1.22, "optB88-vdW": 1.26, "RPBE": 1.67, "range": "0.47 eV, 35% of their mean size (0.06 eV without RPBE)", "signs": "agree"}, "mean_of_all_copies_eV": {"rev-vdW-DF2": -0.03, "r²SCAN+rVV10": -0.08, "optB88-vdW": 0.04, "RPBE": 0.43}, "in_rev-vdW-DF2": {"copies_by_their_bonds": {"N to 3 Ru": 14}, "bonds_to_the_slab_Å": {"N–Ru": "1.84 to 1.99"}, "to_the_nearest_other_copy_Å": "2.63 to 3.04", "mean_bader_charge_e": -0.66, "work_function_eV": 6.92, "largest_move_of_a_slab_atom_Å": 0.2, "the_last_copy's_wavenumbers_cm-1": "481 523 550", "structure_Å": "N -0.07 6.22 1.32; N 2.71 1.57 1.40; N 1.34 8.62 1.36; N 5.44 1.62 1.34; N 8.13 4.69 1.26; N 5.49 6.22 1.31; N -0.02 1.62 1.35; N 2.71 6.24 1.36; N 4.08 8.62 1.36; N 1.29 3.90 1.35; N 8.13 1.65 1.32; N 4.12 3.90 1.34; N -1.40 8.56 1.34; N -4.03 8.56 1.34"}}, {"copies": 16, "per_nm²": 15.7, "each_further_copy_eV": {"rev-vdW-DF2": 1.83, "r²SCAN+rVV10": 1.97, "optB88-vdW": 1.89, "RPBE": 2.32, "range": "0.49 eV, 24% of their mean size (0.14 eV without RPBE)", "signs": "agree"}, "mean_of_all_copies_eV": {"rev-vdW-DF2": 0.21, "r²SCAN+rVV10": 0.18, "optB88-vdW": 0.27, "RPBE": 0.66}, "in_rev-vdW-DF2": {"copies_by_their_bonds": {"N to 3 Ru": 16}, "bonds_to_the_slab_Å": {"N–Ru": "1.97 to 1.98"}, "to_the_nearest_other_copy_Å": "2.71", "mean_bader_charge_e": -0.62, "work_function_eV": 7.42, "largest_move_of_a_slab_atom_Å": 0.18, "the_last_copy's_wavenumbers_cm-1": "488 491 497", "structure_Å": "N 5.42 6.26 1.38; N 2.71 1.57 1.39; N -1.36 8.61 1.38; N 1.35 8.61 1.38; N -2.71 6.26 1.38; N 8.13 1.56 1.38; N 0.00 6.26 1.38; N 5.42 1.57 1.38; N 1.35 3.91 1.38; N 4.07 3.91 1.38; N -4.07 8.61 1.38; N -1.36 3.91 1.38; N 2.71 6.26 1.38; N 6.78 3.91 1.38; N 0.00 1.57 1.39; N 4.06 8.61 1.39"}}], "denser_layers": "With 17 copies PET-MAD's relaxations left no such layer: two copies came within bonding distance (32 starts). DFT didn't try that count. So the last row is where the search ended, and a real layer may saturate before or after it.", "whether_the_methods_agree_on_further_copies": {"margin_eV": 0.05, "on_each_member's_sign": {"agree": 6, "disagree": 1, "too_close_to_tell": 1}, "on_each_pair's_order": {"agree": 28, "disagree": 0}}, "at_equilibrium": {"about": "Which of these counts, or none, has the lowest free energy under 10 Pa of N2 as an ideal gas. Every copy is given the last one's harmonic vibrations, or the nearest row's where that copy isn't bound as most are, with modes under 50 cm⁻¹ raised to that. The entropy of their arrangement is left out, so it's rough, and it says nothing of how fast the layer forms, or of whether it reacts instead.", "°C": [200, 300, 400], "copies": {"rev-vdW-DF2": [4, 4, 4], "r²SCAN+rVV10": [4, 4, 4], "optB88-vdW": [4, 4, 4], "RPBE": [1, 1, 0]}, "the_next_lowest_in_rev-vdW-DF2": ["6, at +0.35 eV a cell", "6, at +0.61 eV a cell", "1, at +0.46 eV a cell"]}, "run_times": ["a search for a fragment's layers with the learned potential PET-MAD (84 atoms): 798 s on 16 vCPUs (AMD EPYC).", "anneals by molecular dynamics, and relaxations with a learned potential, and not DFT, 8 runs (65 to 80 atoms): 89 to 113 s each on one shared H100.", "relaxations with a learned potential, and not DFT, 8 runs (65 to 80 atoms): 1 s each on one shared H100.", "rev-vdW-DF2 relaxation of a slab in our DFT code, 28 runs (64 to 80 atoms): 25 to 75 s each on 16 vCPUs (AMD EPYC, Intel Xeon).", "rev-vdW-DF2 single point on a slab in our DFT code, with a search for lower electronic states, 10 runs (64 to 80 atoms): 16 to 361 s each on 16 vCPUs (AMD EPYC).", "r²SCAN+rVV10 single point on a slab in our DFT code, with a search for lower electronic states, 9 runs (64 to 80 atoms): 100 to 135 s each on 16 vCPUs (AMD EPYC).", "optB88-vdW single point on a slab in our DFT code, with a search for lower electronic states, 9 runs (64 to 80 atoms): 32 to 82 s each on 16 vCPUs (AMD EPYC, Intel Xeon).", "RPBE single point on a slab in our DFT code, with a search for lower electronic states, 9 runs (64 to 80 atoms): 24 to 34 s each on 16 vCPUs (AMD EPYC).", "rev-vdW-DF2 force constants of an adsorbate by finite differences in our DFT code, 8 runs (65 to 80 atoms): 58 to 79 s each on 16 vCPUs (AMD EPYC)."]}